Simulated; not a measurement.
{"material": "amorphous W₈₀Ni₂₀", "nominal_atomic_percent": {"Ni": 20.0, "W": 80.0}, "how_its_cells_were_made": "The learned potential PET-MAD-S 1.6 cooled 6 melts of about 100 atoms (starting temperature 2800 to 3200 K) at 22 to 25 K/ps, with its pressure corrected to DFT's, to 45% of their starting temperature, and then to 300 K in a few ps. VASP, in r²SCAN at one k-point, without spin, then relaxed each glass's atoms and volume at 0 K. So fast a quench leaves more disorder than a real glass has, and the composition may really crystallise or unmix.", "cell": "Number 2 of 6. One cell's values scatter about the glass's.", "atoms_in_the_cell": {"Ni": 20, "W": 80}, "structure": {"method": "A learned potential's quench, relaxed in r²SCAN by VASP.", "cubic_cell_side_angstrom": 11.497, "positions_angstrom": {"Ni": [[8.61, 9.48, 7.19], [9.06, 10.85, 2.36], [3.22, 8.16, 4.97], [9.07, 5.61, 4.42], [1.12, 1.42, 4.14], [4.23, 5.34, 0.57], [7.95, 1.01, 3.76], [0.77, 7.87, 10.25], [6.55, 0.59, 8.33], [4.84, 6.33, 5.1], [6.1, 9.2, 9.47], [4.0, 10.4, 5.86], [10.32, 8.77, 1.61], [5.82, 11.34, 4.42], [1.08, 0.58, 11.26], [6.23, 8.74, 2.14], [1.26, 6.96, 8.16], [9.93, 1.87, 2.51], [2.83, 7.4, 0.53], [10.74, 4.66, 1.93]], "W": [[0.19, 6.99, 0.87], [1.42, 10.44, 9.28], [8.24, 3.65, 3.08], [7.55, 1.49, 1.33], [3.53, 11.43, 11.11], [5.52, 4.3, 10.27], [1.86, 0.31, 6.68], [4.98, 6.74, 9.74], [10.5, 6.21, 8.59], [6.8, 3.22, 7.91], [0.58, 2.54, 1.46], [8.09, 5.22, 10.01], [5.62, 8.86, 4.48], [2.75, 3.17, 3.17], [4.38, 1.4, 7.01], [2.98, 6.03, 6.91], [11.36, 4.91, 10.91], [10.76, 0.36, 8.8], [11.29, 5.14, 6.2], [11.13, 6.58, 3.57], [2.16, 1.61, 8.9], [6.7, 7.01, 0.29], [7.25, 7.37, 5.75], [6.8, 4.51, 5.13], [9.48, 7.6, 10.64], [6.36, 10.28, 6.81], [3.66, 0.99, 4.49], [9.16, 3.11, 5.61], [4.87, 1.84, 9.64], [10.72, 9.41, 3.98], [4.86, 9.22, 0.12], [1.52, 8.2, 2.86], [6.41, 11.48, 10.84], [6.71, 1.73, 5.75], [9.71, 3.55, 8.49], [1.65, 10.32, 4.56], [4.82, 4.73, 2.91], [8.49, 10.39, 9.46], [3.79, 3.9, 8.33], [1.77, 9.65, 0.55], [0.8, 7.7, 5.65], [11.33, 2.09, 6.72], [3.18, 8.52, 9.61], [8.51, 8.18, 3.25], [2.07, 3.18, 6.07], [8.19, 10.24, 4.9], [5.81, 5.64, 7.48], [6.72, 6.37, 3.16], [6.8, 4.26, 1.03], [9.8, 7.7, 5.93], [4.23, 10.77, 8.56], [1.06, 4.14, 8.47], [10.31, 0.61, 4.56], [2.21, 9.16, 7.17], [8.92, 6.14, 1.39], [4.96, 2.29, 0.76], [8.76, 0.8, 7.16], [5.71, 2.33, 3.3], [2.41, 5.75, 10.23], [1.83, 5.17, 1.75], [2.31, 5.62, 4.37], [11.33, 2.45, 10.19], [5.74, 11.23, 2.0], [10.75, 8.79, 8.42], [10.78, 9.96, 10.94], [4.44, 3.76, 5.61], [0.22, 11.16, 2.15], [10.91, 10.48, 6.47], [9.28, 3.43, 0.27], [2.71, 0.8, 1.96], [3.64, 9.78, 2.61], [2.54, 3.12, 11.16], [9.85, 0.71, 0.18], [4.81, 8.12, 7.17], [4.1, 7.17, 2.66], [7.79, 7.6, 8.55], [8.53, 5.38, 7.02], [8.16, 1.85, 9.84], [7.98, 9.52, 0.43], [0.01, 3.72, 4.05]]}}, "density": {"method": "The volume that VASP's r²SCAN gave after the learned potential's quench.", "known_error": "Against 31 measured amorphous metals it was 3% high on average, and its root-mean-square error in a change was 9%.", "g_per_cm3": 17.4}, "resistivity": {"method": "Calculated by the Kubo–Greenwood formula, in r²SCAN without spin, by our plane-wave PAW DFT code, at 500 eV on a shifted 3×3×3 mesh. The formula's delta function is broadened to a half-width of 0.1 eV at 1/e of its height. The conductivity is averaged over the axes. The structure is VASP's relaxed one, with no thermal motion, so the temperature enters only by the Fermi function. Spin–orbit coupling, localisation beyond the cell, and a real sample's impurities, voids and surfaces are left out.", "known_error": "It narrowly missed our bar on 93 measured amorphous metals with under 40% of Mn, Fe and Co. It was about 10% low on average, and the root-mean-square error of the logarithm was 26% (32% among films), against 53% for one constant. By a split made afterwards, the 71 that are based on transition metals give 21% against 28%, with 83% of clearly different pairs in the right order, where our bar is 85%. All ten that measure over 300 µΩ cm came out at 0.4 to 0.7 of that. Only one of the 93 held nitrogen, and none was a boride or phosphide of an early transition metal.", "cautions": ["Some of these results are doubtful; see the notes after them."], "at_300_k_microohm_cm": 141.0, "at_other_broadenings_microohm_cm": {"0.05 eV": 144.0, "0.2 eV": 135.0, "0.4 eV": 130.0}, "notes_on_the_results": {"cautions": ["In this cell, the program found no broadening at which the conductivity is level at 300 K.", "Among the checked alloys that were calculated at 100 to 200 µΩ cm, one constant did as well as this method (22%), so a small difference from another such alloy may not be real."]}}, "density_of_states": {"method": "Our sums over the same levels, in r²SCAN without spin, by our plane-wave PAW DFT code, each broadened by exp(−x²/s²) with s = 0.15 eV, and counting both spins.", "known_error": "It wasn't checked against measurements. A measured Sommerfeld coefficient is larger than the bare one, by the electrons' coupling to vibrations and spins.", "at_the_fermi_level_per_ev_and_atom": 0.72}, "run_times": ["r²SCAN ground state and Kubo–Greenwood sums in our DFT code (100 atoms): 303 s on 16 vCPUs (AMD EPYC)."]}